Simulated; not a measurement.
{"formula": "Rb2Na3I5", "space_group": "C2/m", "property": "electric field gradients and quadrupole couplings", "method": {"name": "r²SCAN+rVV10", "program": "dft", "known_error": "In our tests on 74 crystals, 83 quadrupole couplings of various elements lay typically 10% from the measured ones, and within 25% four times in five, though small ones can be far off."}, "notes": ["The gradients are for atoms at rest. Vzz is the tensor's principal value of largest size. A coupling is the size of eQVzz/h, for the isotope's tabulated quadrupole moment Q (Stone, IAEA, INDC(NDS)-0833, 2021). A site's number counts its element's sites in the structure's order.", "Spin–orbit coupling is left out, which can move the gradients at and beside I. In our tests it moved some heavy elements' by next to nothing, and Bi's in Bi₂Se₃ by over half.", "The remaining notes are on the crystal's structure and ground state.", "The gap of a halide in r²SCAN+rVV10 is typically 25 to 35% too narrow, by our tests.", "With spin–orbit coupling a gap in r²SCAN+rVV10 is usually too narrow, so it needn't be nearer the real one than the gap without."], "caution": "Some of these results are doubtful; see the notes after them.", "values": {"sites": {"Rb": {"Vzz_1e21_V_per_m2": -0.59, "asymmetry": 0.08, "isotope": "87Rb", "quadrupole_coupling_size_MHz": 1.92, "highest_NQR_line_MHz": 0.959}, "Na1": {"Vzz_1e21_V_per_m2": -0.1, "asymmetry": 0.63, "isotope": "23Na", "quadrupole_coupling_size_MHz": 0.253, "highest_NQR_line_MHz": 0.134}, "Na2": {"Vzz_1e21_V_per_m2": -0.35, "asymmetry": 0.36, "isotope": "23Na", "quadrupole_coupling_size_MHz": 0.885, "highest_NQR_line_MHz": 0.452}, "I1": {"Vzz_1e21_V_per_m2": 6.83, "asymmetry": 0.92, "Vzz_axis": "towards a neighbouring Na", "isotope": "127I", "quadrupole_coupling_size_MHz": 114, "highest_NQR_line_MHz": 30.5}, "I2": {"Vzz_1e21_V_per_m2": 1.2, "asymmetry": 0.22, "Vzz_axis": "at 57° to its shortest bond (to Na)", "isotope": "127I", "quadrupole_coupling_size_MHz": 20.0, "highest_NQR_line_MHz": 5.93}, "I3": {"Vzz_1e21_V_per_m2": -2.34, "asymmetry": 0.3, "Vzz_axis": "at 53° to its shortest bond (to Na)", "isotope": "127I", "quadrupole_coupling_size_MHz": 38.9, "highest_NQR_line_MHz": 11.5}}}, "structure": {"cell": {"a": 16.89, "b": 4.74, "c": 12.089, "beta": 125.18}, "sites": [["Rb", "4i", 0.1711, 0, 0.767], ["Na", "2a", 0, 0, 0], ["Na", "4i", 0.3862, 0, 0.6256], ["I", "2d", 0, 0.5, 0.5], ["I", "4i", 0.1942, 0, 0.3079], ["I", "4i", 0.4116, 0, 0.0832]], "relaxed_in": "r²SCAN+rVV10", "starting_structure": "a calculated one from the Alexandria database"}, "ground_state": {"method": "r²SCAN+rVV10", "program": "dft", "energy_above_hull_meV_per_atom": 22, "magnetic_order": "none"}, "notes_on_the_results": {"notes": ["By Löwdin's projections, I1's p orbital along the axis of Vzz holds 1.88 electrons, and the two across it 1.93 each on average; I2's p orbital along the axis of Vzz holds 1.91 electrons, and the two across it 1.91 each on average; I3's p orbital along the axis of Vzz holds 1.91 electrons, and the two across it 1.91 each on average. These counts move charge from anions to cations, so they compare only between sites with like neighbours, and to about 0.03 electron. In our tests an imbalance of under 0.2 electron followed the gradient poorly.", "Where the asymmetry is near 1, Vzz's sign and axis say little."]}, "run_times": {"this_property": ["r²SCAN+rVV10 single point with electric field gradients (10 atoms, 108 k-points): 13 s on 16 vCPUs (Intel Xeon).", "r²SCAN+rVV10 single point (10 atoms, 108 k-points): 17 s on 16 vCPUs (Intel Xeon).", "Together these used 8.0 vCPU-minutes."]}}